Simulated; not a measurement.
{"formula": "C3H4Cl2N4O4", "space_group": "Cc", "property": "orbital make-up of the electronic states", "method": {"name": "r²SCAN+rVV10, with Löwdin's projections of the states", "program": "our DFT code", "known_error": "In our tests on 61 crystals, our DFT code and VASP agreed within 0.05 eV on a centre and 1 point on a share nine times in ten, but another choice of orbitals often changes a share by 10 to 60% of itself, and typically moves a centre by 0.1 eV, or by 0.3 for an early metal's d and 0.7 for a metal's p."}, "notes": ["Our DFT code projects the states on free atoms' orbitals, made orthogonal by Löwdin's method, and our own script averages over energy, so counts and shares are approximate.", "A shell's centre is the mean energy of the middle 80% of its filled states, over all its element's atoms, and its marks are the means around their 10% and 90% points. Its count includes its share of the bonds, so a formally empty shell has one too.", "What a shell has below the lowest energy that is counted, as in the 2s bands of N, O and F, is left out, so its count can be short.", "Energies are from the valence-band top, and states are counted down to −12 eV. A shell may have gaps between its marks, so its centre is a mean and needn't be a level. Weight in a distant band can pull a mark far out, and the centre too.", "The shares of the highest filled and the lowest empty state are means over any states that are degenerate with them. Those within 0.3 eV can differ, since a flatter band nearby can outweigh that state.", "The rest of the states lies in shells that aren't named, such as most elements' outer s, or in no orbital, as between the atoms.", "The remaining notes are on the crystal's structure and ground state.", "In a crystal of molecules, the gap in r²SCAN+rVV10 was typically 35 to 45% narrower than by G₀W₀ in our tests."], "structure": {"cell": {"a": 5.901, "b": 16.4, "c": 8.336, "beta": 100.32}, "sites": [["C", "4a", 0, 0.0877, 0], ["C", "4a", 0.1392, 0.1495, 0.1118], ["C", "4a", 0.1644, 0.1327, 0.7572], ["H", "4a", 0.0791, 0.1357, 0.6305], ["H", "4a", 0.1828, 0.1947, 0.8039], ["H", "4a", 0.3351, 0.1056, 0.7638], ["H", "4a", 0.4338, 0.4629, 0.2798], ["O", "4a", 0.1717, 0.2938, 0.1205], ["O", "4a", 0.1929, 0.0873, 0.3726], ["O", "4a", 0.3566, 0.2585, 0.4844], ["O", "4a", 0.4341, 0.3178, 0.8246], ["N", "4a", 0.0206, 0.0837, 0.8443], ["N", "4a", 0.0485, 0.238, 0.0665], ["N", "4a", 0.0822, 0.1383, 0.2889], ["N", "4a", 0.3664, 0.455, 0.5772], ["Cl", "4a", 0.1888, 0.4787, 0.9537], ["Cl", "4a", 0.433, 0.1438, 0.1228]], "relaxed_in": "r²SCAN+rVV10", "starting_structure": "a measured one from the Crystallography Open Database"}, "values": {"filled_shells": {"C 2p": {"electrons_per_atom": 2.3, "centre_eV": -5.61, "lower_mark_eV": -10.0, "upper_mark_eV": -2.5}, "H 1s": {"electrons_per_atom": 0.6, "centre_eV": -5.2, "lower_mark_eV": -8.8, "upper_mark_eV": -2.3}, "O 2p": {"electrons_per_atom": 4.3, "centre_eV": -4.37, "lower_mark_eV": -9.1, "upper_mark_eV": -1.9}, "N 2p": {"electrons_per_atom": 2.6, "centre_eV": -5.85, "lower_mark_eV": -9.3, "upper_mark_eV": -0.4}, "Cl 3p": {"electrons_per_atom": 4.9, "centre_eV": -3.23, "lower_mark_eV": -7.1, "upper_mark_eV": -1.0}}, "shares_within_0.3_eV_of_the_valence_band_top_percent": {"N 2p": 66, "Cl 3p": 22, "H 1s": 5, "C 2p": 4, "O 2p": 2, "the rest": 2}, "shares_within_0.3_eV_of_the_conduction_band_bottom_percent": {"O 2p": 55, "N 2p": 36, "C 2p": 2, "Cl 3p": 2, "the rest": 5}, "shares_of_the_highest_filled_state_percent": {"N 2p": 67, "Cl 3p": 22, "H 1s": 4, "C 2p": 4, "O 2p": 1, "the rest": 2}, "shares_of_the_lowest_empty_state_percent": {"O 2p": 53, "N 2p": 35, "Cl 3p": 4, "C 2p": 3, "the rest": 5}}, "ground_state": {"method": "r²SCAN+rVV10", "program": "our DFT code", "energy_above_hull_meV_per_atom": 662, "magnetic_order": "none"}, "run_times": {"this_property": ["Our DFT code, r²SCAN+rVV10 single point with density of states (34 atoms, 75 k-points, 700-point k-mesh for the density of states): 2.0 min on 16 vCPUs (AMD EPYC)."]}}